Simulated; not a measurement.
{"material": "amorphous Ge₅Te₇₉Se₁₆", "nominal_atomic_percent": {"Ge": 5.0, "Se": 16.0, "Te": 79.0}, "how_its_cells_were_made": "A learned potential (a NEP) cooled 6 melts of about 100 atoms (starting temperature 1200 K) at 0.7 to 2.1 K/ps, under 0.3 GPa, and another, PET-MAD, annealed them. VASP, in r²SCAN+rVV10 without spin, then relaxed each glass's atoms and volume at 0 K. The melts were cooled under a load, which was chosen to bring six trial glasses near their measured densities. So fast a quench leaves more disorder than a real glass has, and the composition may really crystallise or unmix.", "cell": "Number 5 of 6. One cell's values scatter about the glass's.", "atoms_in_the_cell": {"Ge": 5, "Se": 16, "Te": 79}, "structure": {"method": "A learned potential's quench, last relaxed in r²SCAN+rVV10 by our DFT code.", "cubic_cell_side_angstrom": 15.272, "positions_angstrom": {"Ge": [[11.57, 13.76, 9.91], [4.79, 11.69, 2.04], [5.65, 15.14, 1.45], [1.4, 10.19, 6.94], [2.3, 14.32, 0.61]], "Se": [[0.35, 6.22, 8.76], [2.47, 12.22, 7.7], [3.02, 14.55, 11.61], [9.04, 7.03, 0.27], [12.79, 0.4, 9.16], [11.11, 11.59, 12.68], [9.69, 14.42, 11.16], [4.33, 14.84, 14.76], [9.52, 10.21, 5.09], [2.7, 12.81, 2.45], [1.5, 13.49, 5.94], [1.05, 10.21, 4.56], [6.65, 13.12, 2.21], [2.81, 8.36, 7.46], [7.53, 1.18, 0.81], [4.65, 1.21, 3.1]], "Te": [[4.71, 10.37, 15.04], [1.62, 10.72, 0.25], [4.91, 10.06, 4.07], [10.23, 8.57, 10.27], [9.43, 4.63, 8.81], [6.53, 3.82, 7.03], [7.58, 10.67, 14.6], [3.43, 2.61, 12.51], [0.34, 2.74, 0.03], [13.23, 12.35, 11.33], [9.18, 4.19, 2.29], [14.29, 13.15, 3.33], [15.17, 0.64, 13.08], [14.52, 4.06, 5.49], [3.2, 0.43, 9.29], [7.78, 9.05, 3.37], [5.01, 13.93, 6.06], [6.63, 0.59, 4.86], [6.46, 4.69, 2.42], [13.15, 7.56, 5.35], [3.38, 7.35, 1.53], [11.46, 6.1, 3.61], [6.65, 7.96, 12.21], [6.53, 11.65, 6.11], [4.06, 8.55, 11.4], [12.72, 6.25, 0.12], [6.86, 6.2, 5.57], [4.7, 4.73, 8.91], [1.41, 10.72, 11.03], [2.91, 6.27, 14.25], [11.7, 6.38, 9.35], [12.38, 0.45, 13.29], [11.04, 3.88, 6.64], [3.14, 2.45, 5.89], [7.68, 4.06, 13.78], [6.57, 7.22, 1.04], [10.72, 12.1, 7.97], [4.67, 9.59, 8.84], [8.65, 14.91, 14.39], [10.11, 13.17, 0.83], [7.3, 12.48, 12.61], [1.91, 4.52, 11.29], [14.56, 3.91, 12.19], [9.45, 1.73, 10.25], [14.25, 13.62, 6.5], [7.01, 5.31, 11.42], [8.02, 12.78, 8.55], [14.95, 14.32, 9.21], [13.44, 0.32, 2.26], [10.17, 8.34, 6.73], [10.65, 13.72, 5.29], [1.27, 1.0, 2.02], [14.3, 8.24, 9.78], [2.81, 4.97, 6.94], [10.64, 15.17, 2.66], [11.08, 9.04, 12.89], [10.44, 4.43, 13.15], [2.87, 5.07, 3.09], [14.53, 8.14, 1.03], [13.1, 10.41, 0.29], [0.47, 1.6, 5.87], [0.28, 4.72, 2.21], [14.15, 10.13, 7.77], [14.09, 4.21, 8.3], [0.66, 9.23, 13.37], [13.38, 6.38, 12.7], [5.91, 0.35, 8.9], [10.31, 8.25, 2.15], [9.12, 0.25, 6.77], [0.56, 13.27, 14.27], [12.33, 11.27, 2.81], [4.39, 3.93, 14.79], [7.42, 10.65, 10.31], [7.56, 7.96, 7.6], [9.42, 2.62, 4.74], [3.73, 12.13, 11.6], [11.68, 2.64, 14.8], [6.87, 1.8, 11.17], [0.57, 7.7, 4.65]]}}, "density": {"method": "The volume that VASP's r²SCAN+rVV10 gave after the learned potential's quench.", "known_error": "It was about 4% under the measured density in 32 chalcogenide glasses and films.", "g_per_cm3": 5.46}, "thermal_conductivity": {"method": "Calculated by the harmonic theory of Allen and Feldman, in r²SCAN+rVV10 without spin, by our plane-wave PAW DFT code. That relaxed the cell's atoms again at its volume, to 0.003 eV/Å, and found its force constants by perturbation theory, at 300 eV and Γ. They were interpolated to 4×4×4 wavevectors, with the long-ranged forces of the Born charges. A mode's diffusivity sums its couplings to the others by the heat flux, and we gave that sum's delta function a Gaussian's standard deviation of 0.25 meV, which is four spacings of the lower half of the modes. The modes have Bose–Einstein statistics, and the structure is frozen at every temperature. Anharmonicity, the long free paths of sound waves, any electrons' heat and a film's interfaces are left out.", "known_error": "It usually reads low, and it failed its check on changes. For about 35 chalcogenide glasses and films at room temperature, it gave a median of about 0.75 of the measured value, and 0.6 to 1.15 for eight in ten. Most bulk selenides read about 0.7, as did Ge₂Sb₂Te₅, the best-measured film, while one laboratory's films and two Te-rich glasses mostly read high. It followed the changes among bulk Ge–Ga–Se glasses, but among like tellurides it did worse than assuming none. Other temperatures are unchecked, and many such glasses soften or crystallise below 600 K.", "at_300_k_w_per_m_k": 0.13, "along_x_y_and_z_at_300_k_w_per_m_k": [0.143, 0.125, 0.123], "by_temperature_w_per_m_k": {"100 K": 0.124, "150 K": 0.128, "200 K": 0.129, "250 K": 0.13, "300 K": 0.13, "400 K": 0.131, "500 K": 0.131, "600 K": 0.131}}, "dielectric_response": {"method": "Perturbation theory in r²SCAN+rVV10 by our DFT code, on one shifted k-point, with the ions' part from the harmonic modes at Γ. One soft mode can dominate that part in a cell.", "known_error": "These weren't checked against measurements, and defect levels in a quenched cell's gap can inflate them. In 99 chalcogenide cells the electronic constant was a median 6% above that of a method in VASP, and the static one 9%. In this cell, the program warned that the k-points may be too few for this response.", "electronic_dielectric_constant": 16.6, "static_dielectric_constant": 37.1, "mean_born_charges_e": {"Ge": 2.56, "Se": -1.26, "Te": 0.09}}, "notes_on_the_results": {"remarks": ["1 of the 6 melts showed Bragg peaks at first, and ended amorphous only when cooled again, faster."]}, "run_times": ["r²SCAN+rVV10 relaxation, perturbation theory with a field and Allen–Feldman sums in our DFT code (100 atoms): 3,650 s on 16 vCPUs (AMD EPYC)."]}